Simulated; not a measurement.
{"formula": "MgGa2", "space_group": "P6_3/mmc", "property": "Seebeck coefficient against doping and temperature", "of": {"carriers": "electrons"}, "method": {"name": "Boltzmann equation at a constant relaxation time, on r²SCAN's bands with spin–orbit coupling", "program": "The DFT code and BoltzTraP2 26.3.1", "known_error": "In our tests on six undoped semimetals at 300 K, it had the wrong sign in four, and missed the measured coefficients by 9 to 177 μV/K. In later tests with the DFT code on ScAs and WSi₂, whose bands overlap by over 1 eV, it had the right signs, and missed their small coefficients by up to 7 μV/K. Our only test on a doped crystal whose bands overlap by over 0.1 eV in r²SCAN was Cu₃SbSe₄, which is really a semiconductor, and there it missed measured coefficients by up to 340 μV/K."}, "notes": ["Each mass is that of one parabolic band with as many electrons and the same conductivity or Seebeck coefficient. Those are of the electrons alone, and count the undoped crystal's own among them.", "The values without an axis are for grains of all orientations side by side.", "While one sign of carrier conducts, the coefficient depends on how the relaxation time changes with energy, and not on its length. The second set of values has scattering in proportion to the density of states, which in doped crystals missed measurements by more, nearly always falling short, and sometimes had the wrong sign. Among undoped semimetals it had the measured sign in CoSi, NbP, NbAs, TaAs and ScAs, but on r²SCAN's bands not in Fe₂VAl.", "Doping only moves the Fermi level in the static crystal's bands, which is crude at 10²¹ per cm³. Phonon drag and polarons are left out, and whether the crystal can be so doped or so heated isn't calculated."], "caution": "Some of these results are doubtful; see the notes after them.", "structure": {"cell": {"a": 4.283, "c": 6.937}, "sites": [["Mg", "2b", 0, 0, 0.25], ["Ga", "4f", "1/3", "2/3", 0.0533]], "relaxed_in": "r²SCAN", "starting_structure": "a measured one from the Crystallography Open Database"}, "values": {"seebeck_coefficient_microvolt_per_K": null}, "ground_state": {"method": "r²SCAN", "program": "dft", "energy_above_hull_meV_per_atom": 0, "magnetic_order": "none"}, "notes_on_the_results": {"notes": ["The interpolation misses further points by about 16 meV, which is more than our check allows. So the figures are only a guide, and aren't counted as this crystal's values.", "The undoped crystal's own electrons and holes change the coefficient by 10 μV/K or more up to 10²¹ per cm³ at 300 K, up to 10²¹ at 600 K and up to 10²¹ at 900 K, and the second set's often at heavier doping and lower temperature too. Those values hang on the overlap, and on giving electrons and holes the same relaxation time. r²SCAN can close a real gap.", "The bands have an overlap of 1.67 eV, against an overlap of 1.64 eV without spin–orbit coupling. A narrow gap or an overlap can change much with the method, and these results with it.", "Within 0.3 eV of their bottom, the conduction bands have minima at M (3 valleys), at K (2 valleys, 0.04 eV higher) and at a point near k = (0.37, 0, 0.35) (12 valleys, 0.18 eV higher). Here k is in the reciprocal axes of the conventional cell. Valleys with a barrier of under 15 meV between them count as one.", "BoltzTraP2 interpolated the bands from 761 k-points that symmetry leaves distinct, and misses further points in and around the overlap by about 16 meV.", "If the real crystal has a gap, even HSE06 may leave it too narrow or closed, since the structure was relaxed without one, which can move the bonds that set it.", "The undoped values hang on the overlap, and the coefficient above all on the assumption that electrons and holes have the same relaxation time.", "The highest power factor is sought among the dopings of 10¹⁷ to 10²¹ per cm³ that give the coefficient the carriers' own sign, and leave the Fermi level within 0.5 eV of the overlap. At 900 K it is still rising at one of those limits. At 300, 600 and 900 K its coefficient is under 100 μV/K in size, so the carriers' own conduction of heat would leave a poor thermoelectric."]}, "run_times": {"this_property": ["r²SCAN+SOC single point with band energies, 4 runs (6 atoms, 600 k-points): from 9 s (bands at 48 k-points) to 24 s (bands at 243 k-points) on 16 vCPUs (AMD EPYC), summing to 74 s.", "BoltzTraP2, band interpolation and Boltzmann transport (6 atoms, 11 bands, 761 irreducible k-points): 77 s on 4 vCPUs (Intel Xeon).", "BoltzTraP2, band interpolation and search for valleys (6 atoms, 11 bands, 761 irreducible k-points): 68 s on 4 vCPUs (Intel Xeon).", "Together these used 29 vCPU-minutes."]}}